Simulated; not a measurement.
{"formula": "AlO(OH)", "space_group": "Pmn2_1", "property": "relaxed structure and ground state", "method": {"name": "rev-vdW-DF2", "program": "VASP 6.6.1", "in_general": "The crystal is relaxed with density functional theory in VASP, a plane-wave PAW code, using rev-vdW-DF2, a nonlocal van der Waals functional, with spin. DFT starts from a learned potential's guess (PET-MAD or PET-OMat) where that lies near the starting structure, and from the starting structure too where the guess goes far. A few collinear magnetic orders are tried wherever a moment survives, and the relaxation keeps the starting symmetry unless such an order lowers it. All this is at 0 K, for perfectly ordered crystals, without zero-point energy, spin–orbit coupling or a Hubbard U. VASP gives the energies, forces and stresses, and our own optimiser moves the atoms and the cell, with the stress corrected for the finite cutoff."}, "values": {"volume_Å3_per_atom": 7.16, "density_g_per_cm3": 3.48, "formation_energy_eV_per_atom": -2.415, "band_gap_eV": 5.91, "least_direct_gap_eV": 5.91, "magnetic_order": "none"}, "structure": {"cell": {"a": 2.852, "b": 4.235, "c": 4.74}, "sites": [["Al", "2a", 0, 0.2262, 0], ["O", "2a", 0, 0.0026, 0.343], ["O", "2a", 0, 0.4989, 0.6454], ["H", "2a", 0, 0.3002, 0.5156]], "relaxed_in": "rev-vdW-DF2", "starting_structure": "a measured one from the Crystallography Open Database", "before_relaxation": {"space_group": "Pmn2_1", "cell": {"a": 2.832, "b": 4.224, "c": 4.712}, "sites": [["Al", "2a", 0, 0.2251, 0], ["O", "2a", 0, 0.0013, 0.344], ["O", "2a", 0, 0.5008, 0.647], ["H", "2a", 0, 0.3002, 0.5166]]}}, "measured": ["Measured at an unlisted temperature: a = 2.832 Å, b = 4.224 Å and c = 4.712 Å (Komatsu et al., Physics and Chemistry of Minerals 38, 727, 2011; COD 1544547). That crystal was made under high pressure. The relaxed volume is 1.6% larger. In the measured cell, the relaxed fractional coordinates put every atom within 0.01 Å of its measured place."], "notes_on_the_results": {"notes": ["Relaxed AlO(OH): space group Pmn2_1, 8 atoms in the primitive cell, 7.16 Å³ per atom, 3.48 g/cm³", "Neighbours: Al has 6 O (3 at 1.88, 2 at 1.97 and 1 at 2.04 Å) [AlO₆ octahedron, angles 84 to 99°]. O1 has 1 H at 1.50 Å on another atom and 3 Al at 1.88 Å. O2 has 1 H at 1.04 Å and 3 Al (2 at 1.97 and 1 at 2.04 Å). H has 1 O at 1.04 Å, and faces 1 O at 1.50 Å (O–H···O 177°). The shortest Al–Al distance is 2.85 Å.", "Formation energy: −2.415 eV per atom, from fcc Al (space group Fm-3m), O₂ molecules and H₂ molecules.", "Magnetism: no moments survive from a start with parallel spins.", "Band gap (rev-vdW-DF2): 5.91 eV, direct, at Γ."]}, "run_times": {"this_calculation": ["VASP, rev-vdW-DF2 single point, 2 runs (8 atoms): 21 s (90 k-points, spin-polarised, light settings) and 44 s (350 k-points) on 16 vCPUs.", "The learned potential PET-OMat, finite-difference Hessian to precondition DFT's relaxation (8 atoms): 12 s on 4 vCPUs (AMD EPYC).", "VASP, rev-vdW-DF2 relaxation (8 atoms, 90 k-points, 4 steps): 41 s on 16 vCPUs (Intel Xeon).", "VASP, rev-vdW-DF2 single point with band energies (8 atoms, 144 k-points, bands at 180 k-points): 44 s on 16 vCPUs (AMD EPYC).", "Together these used 41 vCPU-minutes."]}}